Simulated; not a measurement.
{"formula": "Sc2Fe", "space_group": "C2/m", "property": "relaxed structure and formation energy", "method": {"name": "r²SCAN", "program": "dft", "known_error": "On magnetic metals in our tests, it missed measured formation enthalpies by 0.08 eV per atom and volumes by 2% on average. Its competing phases and elements may have used any of our builds. Put on one zero, their energies agreed within 0.13 meV per atom in nine of ten, but about one magnetic run in fifty ended in another state."}, "notes": ["The hull is built from a list of measured and predicted phases of these elements, in the same method. Most of those were relaxed by a learned potential and then loosely by DFT, which in a few left the potential's cell as it was.", "In our tests the cohesive energies of 22 transition metals missed by 0.4 eV per atom on average, and a compound carries its elements' errors in proportion.", "The states at the Fermi level are averaged over about 0.1 eV.", "A label such as Sc1 counts that element's sites, in the structure's order.", "The formation energy is relative to hcp Sc (ferromagnetic in r²SCAN, unlike the real metal; the moments lower that metal by about 40 meV per Sc atom) and ferromagnetic bcc Fe.", "r²SCAN puts the magnetic metals Cr, Fe and Co too low in energy beside many of their compounds, so one that has been made can seem unstable, most of all where that element is among its competing phases. In our tests, the formation energies of CoSb, Co₂P, Zr₂Co, HfCo₂, FeGe, FeSi and Cr₃Si lay about 0.1 to 0.2 eV per atom above measured ones, but those of Pt's alloys with Cr or Fe (CrPt₃, FePt, FePt₃ and Fe₃Pt) lay about as far below.", "r²SCAN can give a metal moments that are too large, or that the real one lacks, and can choose the wrong order."], "values": {"formation_energy_eV_per_atom": 0.035, "energy_above_hull_meV_per_atom": 117, "cohesive_energy_eV_per_atom": 4.21, "band_gap_eV": 0.0, "states_at_fermi_level_per_eV_per_atom": 0.75, "unenhanced_sommerfeld_coefficient_mJ_per_K2_per_mol_of_atoms": 1.76, "density_g_per_cm3": 4.0, "volume_Å3_per_atom": 20.17, "magnetic_order": "antiferromagnetic", "kind_of_order_is_decided_in_this_method": true, "net_moment_μB_per_formula_unit": 0.0, "dimensions_of_bonding": 3, "is_polar": false, "nearest_neighbours_Å": {"Fe–Fe": 2.3, "Sc–Fe": 2.69}, "neighbours": {"Sc1": "4 Fe (2 at 2.69 and 2 at 2.74 Å) and 10 Sc at 3.34 to 3.48 Å", "Sc2": "3 Fe (2 at 2.70 and 1 at 2.83 Å) and 10 Sc at 3.18 to 3.48 Å", "Fe": "1 Fe at 2.30 Å and 7 Sc at 2.69 to 2.83 Å"}, "lowest_mixture_of_other_formulas": [{"formula": "ScFe2", "space_group": "Fd-3m", "share_of_atoms": 0.5, "formation_energy_eV_per_atom": -0.164, "structure_is_from": "the Materials Project"}, {"formula": "Sc", "share_of_atoms": 0.5}], "energy_above_that_mixture_meV_per_atom": 117}, "structure": {"cell": {"a": 11.151, "b": 3.476, "c": 7.631, "beta": 125.07}, "sites": [["Sc", "4i", 0.0857, 0, 0.369], ["Sc", "4i", 0.3293, 0, 0.9198], ["Fe", "4i", 0.3893, 0, 0.3347]], "relaxed_in": "r²SCAN", "before_relaxation": {"source": "a guess, made by putting other elements into a known structure and scaling its cell", "space_group": "C2/m", "cell": {"a": 11.203, "b": 3.428, "c": 7.414, "beta": 126.06}, "sites": [["Sc", "4i", 0.0753, 0, 0.3769], ["Sc", "4i", 0.3217, 0, 0.9111], ["Fe", "4i", 0.3837, 0, 0.3161]]}}, "notes_on_the_results": {"notes": ["DFT reaches this structure both by itself and after a learned potential has taken the relaxation's first steps. No distortion of lower symmetry was looked for, except any that an order of spins or orbitals brings, so the crystal may be unstable against one.", "Another structure of this formula, one built by analogy in space group C2/m too but with its atoms arranged differently, lies 9 meV per atom below the crystal. That structure has a formation energy of 0.026 eV per atom and 19.8 Å³ per atom, and is listed with 6 atoms in its primitive cell. On its own mesh of k-points, that structure's gap is zero in r²SCAN."]}, "run_times": {"relaxation_and_ground_state": ["The learned potential PET-OMat, first guess at the structure, which DFT may not use (6 atoms): 8 s on 4 vCPUs (AMD EPYC).", "r²SCAN single point, 3 runs (6 atoms, spin-polarised): from 12 s (81 k-points) to 38 s (375 k-points, light settings) on 4 vCPUs (Intel Xeon), summing to 65 s.", "r²SCAN single point, 3 runs (6 atoms, spin-polarised, light settings): from 19 s (375 k-points) to 35 s (400 k-points) on 16 vCPUs (Intel Xeon), summing to 74 s.", "r²SCAN relaxation, 6 runs (spin-polarised): from 9 s (6 atoms, 300 k-points, 3 steps) to 37 s (12 atoms, 150 k-points, 5 steps) on 16 vCPUs, summing to 2.5 min.", "r²SCAN single point, 4 runs (6 atoms, light settings): from 8 s (375 k-points) to 50 s (400 k-points, spin-polarised) on 4 vCPUs (Intel Xeon), summing to 1.8 min.", "r²SCAN single point, 19 runs (spin-polarised): from 11 s (6 atoms, 450 k-points, light settings) to 43 s (12 atoms, 432 k-points) on 16 vCPUs, summing to 7.8 min.", "r²SCAN single point with band energies (12 atoms, 432 k-points, bands at 264 k-points, spin-polarised): 75 s on 16 vCPUs (Intel Xeon).", "Together these used 3.6 vCPU-hours."]}}